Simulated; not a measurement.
{"formula": "La3YTe6", "space_group": "P2_1/c", "property": "band gap", "method": {"name": "HSE06, without phonons or spin–orbit coupling, but for the values that name the coupling", "program": "dft", "known_error": "In our tests on 150 semiconductors to which it gave 1 to 4 eV, HSE06 missed the measured gap by 0.3 eV on average, and was up to about 1 eV too narrow in ionic ones."}, "notes": ["The change that spin–orbit coupling makes to the gap is from HSE06 made self-consistent with it.", "HSE06's band edges weren't searched for again with the coupling, so its gap with that may really be narrower.", "In our tests on 16 gaps under 4 eV, HSE06 with the coupling was 0.2 eV narrower than measured on average, and it can be 1 eV narrower in an ionic crystal.", "Coordinates of k are in the reciprocal axes of the conventional cell."], "caution": "The crystal's structure or ground state is in some doubt; see the notes after the results.", "structure": {"cell": {"a": 7.491, "b": 8.429, "c": 13.425, "beta": 122.39}, "sites": [["La", "2a", 0, 0, 0], ["La", "4e", 0.3047, 0.1149, 0.7552], ["Y", "2d", 0.5, 0, 0.5], ["Te", "4e", 0.0963, 0.0545, 0.2582], ["Te", "4e", 0.2446, 0.6731, 0.0783], ["Te", "4e", 0.4195, 0.1821, 0.075]], "relaxed_in": "r²SCAN+rVV10", "starting_structure": "a calculated one from the Alexandria database"}, "values": {"band_gap_eV": 1.69, "gap_type": "indirect", "valence_top_at": "Γ", "conduction_bottom_at": "zone-boundary point k = (0.5, 0.5, −0.5)", "least_direct_gap_eV": 2.0, "least_direct_gap_at": "Γ", "band_gap_with_spin_orbit_eV": 1.45, "least_direct_gap_with_spin_orbit_eV": 1.75}, "ground_state": {"method": "r²SCAN+rVV10", "program": "dft", "energy_above_hull_meV_per_atom": 70, "band_gap_eV": 1.41, "band_gap_with_spin_orbit_eV": 1.21, "magnetic_order": "none"}, "notes_on_the_results": {"notes": ["The remaining notes are on the crystal's structure and ground state.", "The crystal lies 70 meV per atom above another structure of this formula, one built by analogy with a form of La₃LuSe₆, in space group Pnnm.", "The ground state's band edges weren't searched for again with spin–orbit coupling, so its gap with that may be too wide."]}, "run_times": {"this_property": ["HSE06 single point with band energies (20 atoms, 18 k-points, bands at 6 k-points): 39 s on 32 vCPUs (Intel Xeon).", "HSE06 single point with band energies (20 atoms, 6 k-points, bands at 1 k-point): 26 s on 16 vCPUs (Intel Xeon).", "HSE06+SOC single point with band energies (20 atoms, 6 k-points, bands at 1 k-point): 2.1 min on 32 vCPUs (Intel Xeon).", "Together these used 94 vCPU-minutes."]}}